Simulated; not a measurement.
{"formula": "Cs2CdF4", "space_group": "I4/mmm", "property": "Bader charges", "method": {"name": "r²SCAN, with Bader's analysis of the density", "program": "our DFT code", "known_error": "In our tests on over 100 crystals, our DFT code's and VASP's mean charges of an element differed by 0.01 e in the median, and by about 0.3 e at most, in perchlorates, where our DFT code's match a calculation with all the electrons."}, "notes": ["A Bader charge is not an oxidation state: in a salt it's usually smaller, and in an alloy it also counts how the atoms share the space.", "Our own script averages the atoms' charges, and gives any maximum of the density on a bond between two like atoms of a non-metal or metalloid to those atoms.", "The remaining notes are on the crystal's structure and ground state.", "The gap of a halide in r²SCAN is typically 25 to 35% too narrow, by our tests."], "values": {"mean_charges_e": {"Cs": 0.91, "Cd": 1.47, "F": -0.82}, "mean_basin_volumes_Å3": {"Cs": 34.9, "Cd": 13.8, "F": 15.8}}, "structure": {"cell": {"a": 4.484, "c": 14.705}, "sites": [["Cs", "4e", 0, 0, 0.353], ["Cd", "2a", 0, 0, 0], ["F", "4c", 0, 0.5, 0], ["F", "4e", 0, 0, 0.1504]], "relaxed_in": "r²SCAN", "starting_structure": "a calculated one, made by putting other elements into a structure from the Materials Project or the Crystallography Open Database and relaxing it with the learned potential PET-OMat"}, "ground_state": {"method": "r²SCAN", "program": "our DFT code", "energy_above_hull_meV_per_atom": 0, "magnetic_order": "none"}, "run_times": {"this_property": ["Our DFT code, r²SCAN single point with Bader charges (7 atoms, 243 k-points): 13 s on 4 vCPUs (Intel Xeon)."]}}